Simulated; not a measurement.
{"formula": "CuAu3", "space_group": "I4/mmm", "property": "Bader charges", "method": {"name": "r²SCAN, with Bader's analysis of the density", "program": "our DFT code", "known_error": "In our tests on over 100 crystals, our DFT code's and VASP's mean charges of an element differed by 0.01 e in the median, and by about 0.3 e at most, in perchlorates, where our DFT code's match a calculation with all the electrons."}, "notes": ["A Bader charge is not an oxidation state: in a salt it's usually smaller, and in an alloy it also counts how the atoms share the space.", "Our own script averages the atoms' charges, and gives any maximum of the density on a bond between two like atoms of a non-metal or metalloid to those atoms.", "Electrons between the atoms, as in an electride, count as an atom's unless the density has a maximum there.", "The values leave out spin–orbit coupling."], "caution": "The crystal's structure or ground state is in some doubt; see the notes after the results.", "structure": {"cell": {"a": 3.994, "c": 8.1}, "sites": [["Cu", "2a", 0, 0, 0], ["Au", "2b", 0, 0, 0.5], ["Au", "4d", 0, 0.5, 0.25]], "relaxed_in": "r²SCAN", "starting_structure": "a calculated one from the Alexandria database"}, "values": {"mean_charges_e": {"Cu": 0.43, "Au": -0.14}, "mean_basin_volumes_Å3": {"Cu": 11.4, "Au": 17.7}}, "ground_state": {"method": "r²SCAN", "program": "our DFT code", "energy_above_hull_meV_per_atom": 17, "magnetic_order": "none"}, "notes_on_the_results": {"notes": ["The remaining notes are on the crystal's structure and ground state.", "Another structure of this formula, one from Alexandria in space group P4/mmm, lies 14 meV per atom below the crystal."]}, "run_times": {"this_property": ["Our DFT code, r²SCAN single point with Bader charges (4 atoms, 3,456 k-points): 31 s on 4 vCPUs (Intel Xeon)."]}}